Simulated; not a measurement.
{"formula": "Ba3(BO3)As", "space_group": "P6_3/mmc", "property": "surface energy and band edges", "of": {"face": "(0 0 0 1)", "terminations": ["BaBO3, with Ba at 2.06 Å beneath it as cut", "Ba, with As at 1.42 Å beneath it as cut"]}, "method": {"name": "r²SCAN on a slab", "program": "dft"}, "notes": ["The cut breaks 11.3 Ba–O (2.74 Å) and 3.8 Ba–As (3.48 Å) bonds per nm², for the two new faces together.", "The slab's two sides differ, so its energy and stress are their means, and any pair of numbers is in the order of the terminations.", "The slab is bare and stoichiometric. A learned potential (PET-OMat) chose its cut.", "The remaining notes are on the crystal's structure and ground state.", "The gap in r²SCAN is typically 20 to 30% too narrow, by our tests."], "caution": "Some of these results are doubtful; see the notes after them.", "values": {"mean_surface_energy_J_per_m2": null, "ionisation_energy_eV": null, "electron_affinity_eV": null}, "structure": {"cell": {"a": 5.534, "c": 13.914}, "sites": [["Ba", "2b", 0, 0, 0.25], ["Ba", "4f", "1/3", "2/3", 0.6021], ["B", "2c", "1/3", "2/3", 0.25], ["As", "2a", 0, 0, 0], ["O", "6h", 0.4782, 0.9564, 0.25]], "relaxed_in": "r²SCAN", "starting_structure": "a measured one from the Crystallography Open Database", "slab": {"atoms": 32, "thickness_A": 27.8, "surface_cell": {"a": 5.53, "b": 5.53, "gamma": 120.0}}}, "ground_state": {"method": "r²SCAN", "program": "dft", "energy_above_hull_meV_per_atom": 0, "magnetic_order": "none"}, "notes_on_the_results": {"notes": ["As cut, the slab has an electric field inside, from a polar cut or from charge that passes between its sides, and it wasn't relaxed. Another termination of this face needn't have one. Such a field tilts a slab's levels, and makes its energy depend on its thickness. So its figures are unreliable, and none is given as a value."], "on_the_method": {"known_error": "None applies, since it gives no value."}}, "run_times": {"this_property": ["The learned potential PET-OMat, first guess at the structure, which DFT may not use (16 atoms): 8 s on 4 vCPUs (AMD EPYC).", "The learned potential PET-OMat, screening and relaxations of candidate slabs, 4 runs (at most 128 atoms): from 71 s (1 face) to 13 min (13 faces) on 16 vCPUs (AMD EPYC), summing to 21 min.", "r²SCAN relaxation in a fixed cell, 6 runs (cell with vacuum): from 31 s (32 atoms, 6 k-points, 7 steps) to 8.0 min (192 atoms, 4 k-points, 8 steps) on 16 vCPUs, summing to 16 min.", "r²SCAN single point, 18 runs: from 10 s (16 atoms, 500 k-points) to 8.0 min (96 atoms, 30 k-points, cell with vacuum) on 16 vCPUs (AMD EPYC), summing to 31 min.", "r²SCAN single point, 6 runs: from 11 s (16 atoms, 32 k-points) to 80 s (32 atoms, 16 k-points, cell with vacuum) on 4 vCPUs (AMD EPYC), summing to 3.4 min.", "r²SCAN single point with band energies, 3 runs (cell with vacuum): from 71 s (64 atoms, 18 k-points, bands at 18 k-points) to 8.5 min (192 atoms, 6 k-points, bands at 10 k-points) on 16 vCPUs (AMD EPYC), summing to 14 min.", "r²SCAN single point with band energies (16 atoms, 32 k-points, bands at 1 k-point): 10 s on 4 vCPUs (AMD EPYC).", "HSE06 single point with band energies (16 atoms, 32 k-points, bands at 1 k-point): 30 s on 16 vCPUs (AMD EPYC).", "HSE06 single point (80 atoms, 2 k-points, cell with vacuum): 1.7 h on 32 vCPUs (Intel Xeon).", "HSE06 single point (32 atoms, 6 k-points, cell with vacuum): 9.5 min on 16 vCPUs (AMD EPYC).", "HSE06 single point, out of memory (128 atoms, 2 k-points, cell with vacuum): 22 s on 16 vCPUs (AMD EPYC).", "Together these used 80 vCPU-hours.", "These runs were for 6 cuts of its faces together."]}}